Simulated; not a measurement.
{"formula": "UTe4Br5", "space_group": "P-1", "property": "surface energy and band edges", "of": {"face": "(0 1 1)", "termination": "Te, with Te at 0.58 Å, Te (out of Te2Br) at 1.30 Å, Te at 1.55 Å, Te at 2.79 Å, TeBr (out of Te2Br) at 2.99 Å, TeBr at 3.53 Å, Te at 3.94 Å and 2 Br at 4.84 Å beneath it as cut"}, "method": {"name": "r²SCAN+rVV10 on a slab", "program": "dft", "known_error": "Magnets with a gap are untested, and on ten faces of other crystals ionisation energies were on average 0.8 eV too low in r²SCAN and 0.4 eV off in HSE06, and up to 1.7 and 1.1 too low."}, "notes": ["The slab was started in the crystal's magnetic order, and no other was tried at the face.", "Its f electrons can settle in other orbitals than the crystal's, which isn't checked directly. In our tests that moved a metal's surface energy by about 0.1 J/m², and made an oxide's far too high.", "Layers, chains or molecules can stay where the learned potential left them, with forces under the limit, so the outer atoms' moves are unsure.", "The moments are sizes, for each element's outermost atoms, however deep those lie. Each is within a sphere whose radius is about 0.4 of its atom's shortest bond, so a change in that bond at the face changes the value by that alone.", "The cut isn't flat, but goes round some atoms.", "The cut breaks only long contacts, 1.3 Te–Br (3.29 Å) per nm², for the two new faces together.", "The slab's atoms weren't shaken in DFT, so any distortion that orders the orbitals at the face may have been missed. In our tests with a U on six faces whose ions have a choice of orbitals, shaking lowered two surface energies, by 12 and 23%.", "The slab is bare and stoichiometric. A learned potential (PET-OMat) chose its cut and starting positions, from which r²SCAN+rVV10 relaxed it, with its middle held. A reconstruction may have been missed.", "The remaining notes are on the crystal's structure and ground state.", "A partly filled 5f shell has several states in r²SCAN, and a calculation can end in one that is up to 0.1 eV per atom above the lowest, with another gap and another ranking of the magnetic orders.", "The ground state's moments on uranium are the spins alone, without the orbital moments that spin–orbit coupling brings. The real moments on uranium, and their order, may be quite different, or they may vanish.", "r²SCAN puts the filled 5f levels of uranium too high and the empty ones too low, so the real gap may be much wider than r²SCAN's, as it was by 1.5 to 2 eV in our tests of three dioxides.", "With spin–orbit coupling a gap in r²SCAN+rVV10 is usually too narrow, so it needn't be nearer the real one than the gap without.", "r²SCAN+rVV10 can choose the wrong magnetic order, or give one to a crystal that really has none."], "caution": "The crystal's structure or ground state is in some doubt; see the notes after the results.", "structure": {"cell": {"a": 9.045, "b": 12.022, "c": 13.679, "alpha": 81.3, "beta": 75.89, "gamma": 78.96}, "sites": [["U", "2i", 0.0787, 0.283, 0.2608], ["U", "2i", 0.3748, 0.8057, 0.8042], ["Te", "2i", 0.0037, 0.7907, 0.1358], ["Te", "2i", 0.0023, 0.8511, 0.3132], ["Te", "2i", 0.2308, 0.3549, 0.7993], ["Te", "2i", 0.2283, 0.6746, 0.3857], ["Te", "2i", 0.3421, 0.3222, 0.5903], ["Te", "2i", 0.3815, 0.6057, 0.1967], ["Te", "2i", 0.4099, 0.8349, 0.3922], ["Te", "2i", 0.4626, 0.217, 0.8801], ["Br", "2i", -0.0052, 0.4875, 0.3602], ["Br", "2i", 0.0333, 0.8588, 0.8503], ["Br", "2i", 0.0394, 0.1332, 0.4322], ["Br", "2i", 0.1275, 0.4205, 0.0852], ["Br", "2i", 0.2633, 0.6693, 0.6846], ["Br", "2i", 0.291, 0.937, 0.9702], ["Br", "2i", 0.3408, 0.1144, 0.182], ["Br", "2i", 0.3595, 0.9739, 0.6453], ["Br", "2i", 0.3563, 0.3222, 0.3249], ["Br", "2i", 0.3764, 0.617, 0.9381]], "relaxed_in": "r²SCAN+rVV10", "starting_structure": "a measured one from the Crystallography Open Database", "slab": {"atoms": 120, "thickness_A": 27.9, "surface_cell": {"a": 9.04, "b": 16.79, "gamma": 93.5}}}, "values": {"surface_energy_J_per_m2": 0.2, "ionisation_energy_eV": 5.04, "electron_affinity_eV": 4.1, "gap_at_face_eV": 0.94, "tensile_surface_stress_averaged_over_directions_N_per_m": 0.1, "outer_atoms_move_out_from_slab_middle_A": {"Te": -0.25}, "moment_within_spheres_of_topmost_atoms_μB": {"U": 1.94}, "their_moment_within_spheres_in_the_crystal_μB": {"U": 1.94}}, "ground_state": {"method": "r²SCAN+rVV10", "program": "dft", "energy_above_hull_meV_per_atom": 0, "magnetic_order": "antiferromagnetic", "kind_of_order_is_decided_in_this_method": false}, "notes_on_the_results": {"notes": ["A calculation of the band edges in HSE06 failed.", "The values leave out spin–orbit coupling, which takes the crystal's gap from 0.94 to 0.83 eV, and can move both band edges.", "Another cut of this face gives 0.3 J/m².", "The remaining notes are on the crystal's structure and ground state.", "The magnetic order is undecided, since the lowest states are too close to rank with confidence.", "The gap depends on the order: in r²SCAN+rVV10 and on the same k-points, another state, with a net moment of 2.0 μB per formula unit, has a gap that is 0.05 eV narrower.", "The ground state's band edges weren't searched for again with spin–orbit coupling, so its gap with that may be too wide."]}, "run_times": {"this_property": ["The learned potential PET-OMat, first guess at the structure, which DFT may not use (40 atoms): 14 s on 4 vCPUs (AMD EPYC).", "The learned potential PET-OMat, screening and relaxations of candidate slabs, 3 runs (at most 96 atoms): from 59 s (1 face) to 7.3 min (12 faces) on 16 vCPUs (AMD EPYC), summing to 10 min.", "r²SCAN+rVV10 relaxation in a fixed cell, 10 runs (6 k-points, spin-polarised, cell with vacuum): from 7.1 min (40 atoms, 11 steps) to 54 min (80 atoms, 13 steps) on 16 vCPUs (Intel Xeon), summing to 3.5 h.", "r²SCAN+rVV10 relaxation in a fixed cell, 2 runs (120 atoms, 6 k-points, spin-polarised, cell with vacuum): 31 min (9 steps) and 34 min (11 steps) on 32 vCPUs (Intel Xeon).", "r²SCAN+rVV10 single point, 19 runs (spin-polarised): from 89 s (40 atoms, 4 k-points, cell with vacuum) to 25 min (80 atoms, 12 k-points, cell with vacuum) on 16 vCPUs, summing to 2.4 h.", "r²SCAN+rVV10 single point, 2 runs (120 atoms, 8 k-points, spin-polarised, cell with vacuum): 13 to 15 min each on 32 vCPUs (Intel Xeon).", "r²SCAN+rVV10 single point with band energies, 6 runs (spin-polarised): from 2.2 min (40 atoms, 8 k-points, bands at 1 k-point) to 21 min (80 atoms, 12 k-points, bands at 14 k-points, cell with vacuum) on 16 vCPUs (Intel Xeon), summing to 85 min.", "r²SCAN+rVV10 single point with band energies, 2 runs (120 atoms, 8 k-points, bands at 14 k-points, spin-polarised, cell with vacuum): 25 to 30 min each on 32 vCPUs (Intel Xeon).", "HSE06 single point with band energies, 2 runs (40 atoms, 4 k-points, bands at 1 k-point, spin-polarised): 1.8 to 2.6 h each on 32 vCPUs (Intel Xeon).", "PBEsol+U single point, 2 runs (40 atoms, 4 k-points, spin-polarised): 38 s to 13 min each on 16 vCPUs (AMD EPYC).", "PBEsol+U search for the lowest filling of the orbitals (40 atoms, 4 k-points, spin-polarised, light settings): 17 min on 16 vCPUs (Intel Xeon).", "HSE06 single point, unfinished, 4 runs (40 atoms, 4 k-points, spin-polarised, cell with vacuum): 5.0 h each on 32 vCPUs (Intel Xeon), summing to 20 h.", "HSE06 single point, with its SCF unconverged, 2 runs (80 atoms, 2 k-points, spin-polarised, cell with vacuum): 34 to 50 min each on 32 vCPUs (Intel Xeon).", "HSE06 single point, out of memory, 2 runs (80 atoms, 2 k-points, spin-polarised, cell with vacuum): 8 to 12 s each on 16 vCPUs (Intel Xeon).", "Together these used 1032 vCPU-hours.", "These runs were for 6 cuts of its faces together."]}}